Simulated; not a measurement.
{"formula": "C2H8AgAsF6N2", "space_group": "Pnma", "property": "orbital make-up of the electronic states", "method": {"name": "r²SCAN+rVV10, with Löwdin's projections of the states", "program": "our DFT code", "known_error": "In our tests on 61 crystals, our DFT code and VASP agreed within 0.05 eV on a centre and 1 point on a share nine times in ten, but another choice of orbitals often changes a share by 10 to 60% of itself, and typically moves a centre by 0.1 eV, or by 0.3 for an early metal's d and 0.7 for a metal's p."}, "notes": ["Our DFT code projects the states on free atoms' orbitals, made orthogonal by Löwdin's method, and our own script averages over energy, so counts and shares are approximate.", "A shell's centre is the mean energy of the middle 80% of its filled states, over all its element's atoms, and its marks are the means around their 10% and 90% points. Its count includes its share of the bonds, so a formally empty shell has one too.", "Energies are from the valence-band top, and states are counted down to −12 eV, or −17 for As 4s. A shell may have gaps between its marks, so its centre is a mean and needn't be a level. Weight in a distant band can pull a mark far out, and the centre too.", "The shares of the highest filled and the lowest empty state are means over any states that are degenerate with them. Those within 0.3 eV can differ, since a flatter band nearby can outweigh that state.", "The rest of the states lies in shells that aren't named, such as most elements' outer s, or in no orbital, as between the atoms. Most metals' empty p shells aren't projected on, so their neighbours' counts and shares take in part of that weight.", "The remaining notes are on the crystal's structure and ground state.", "r²SCAN+rVV10 puts Cu's and Ag's filled d levels too high, so such a compound's gap is typically 0.6 to 1.1 eV too narrow, and can close."], "caution": "Some of these results are doubtful; see the notes after them.", "values": {"filled_shells": {"Ag 4d": {"electrons_per_atom": 9.8, "centre_eV": -1.91, "lower_mark_eV": -3.4, "upper_mark_eV": -1.0}, "C 2p": {"electrons_per_atom": 2.9, "centre_eV": -5.65, "lower_mark_eV": -8.7, "upper_mark_eV": -3.3}, "As 4s": {"electrons_per_atom": 0.6, "centre_eV": -12.13, "lower_mark_eV": -12.2, "upper_mark_eV": -12.1}, "As 4p": {"electrons_per_atom": 0.9, "centre_eV": -8.33, "lower_mark_eV": -8.7, "upper_mark_eV": -7.3}, "N 2p": {"electrons_per_atom": 4.0, "centre_eV": -5.75, "lower_mark_eV": -8.7, "upper_mark_eV": -1.9}, "H 1s": {"electrons_per_atom": 0.6, "centre_eV": -6.15, "lower_mark_eV": -10.0, "upper_mark_eV": -2.9}, "F 2p": {"electrons_per_atom": 5.4, "centre_eV": -5.38, "lower_mark_eV": -8.0, "upper_mark_eV": -4.0}}, "shares_within_0.3_eV_of_the_valence_band_top_percent": {"Ag 4d": 50, "N 2p": 21, "F 2p": 3, "H 1s": 2, "C 2p": 1, "the rest": 23}, "shares_within_0.3_eV_of_the_conduction_band_bottom_percent": {"As 4s": 42, "F 2p": 33, "H 1s": 6, "N 2p": 2, "C 2p": 1, "Ag 4d": 1, "the rest": 14}, "shares_of_the_highest_filled_state_percent": {"Ag 4d": 50, "N 2p": 23, "F 2p": 3, "H 1s": 1, "C 2p": 1, "the rest": 21}, "shares_of_the_lowest_empty_state_percent": {"As 4s": 38, "F 2p": 29, "H 1s": 6, "Ag 4d": 3, "N 2p": 3, "C 2p": 2, "the rest": 18}}, "structure": {"cell": {"a": 9.946, "b": 10.527, "c": 7.768}, "sites": [["Ag", "4c", 0.16, 0.25, 0.0952], ["C", "8d", 0.0717, 0.5212, 0.9843], ["As", "4c", 0.0214, 0.25, 0.5477], ["N", "8d", 0.164, 0.0469, 0.1005], ["H", "8d", 0.0796, 0.6242, 0.0034], ["H", "8d", 0.1004, 0.5001, 0.8515], ["H", "8d", 0.1447, 0.019, 0.2234], ["H", "8d", 0.2595, 0.0189, 0.0739], ["F", "4c", 0.1012, 0.25, 0.7465], ["F", "4c", 0.4422, 0.25, 0.1524], ["F", "8d", 0.089, 0.6329, 0.3809], ["F", "8d", 0.1318, 0.1331, 0.4749]], "relaxed_in": "r²SCAN+rVV10", "starting_structure": "a measured one from the Crystallography Open Database"}, "ground_state": {"method": "r²SCAN+rVV10", "program": "our DFT code", "energy_above_hull_meV_per_atom": 149, "magnetic_order": "none"}, "notes_on_the_results": {"notes": ["What a shell has below the lowest energy that is counted, as in the 2s bands of N, O and F, is left out, so its count can be short. That limit may run through a band here, so the marks and centres of H 1s may depend on it.", "The remaining notes are on the crystal's structure and ground state.", "Its volume ends 6% smaller than in the measured structure from which it began. The calculation leaves out thermal and zero-point expansion."]}, "run_times": {"this_property": ["Our DFT code, r²SCAN+rVV10 single point with density of states (80 atoms, 36 k-points, 252-point k-mesh for the density of states): 2.3 min on 16 vCPUs (AMD EPYC)."]}}